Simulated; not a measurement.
{"step": "Ni(CO)* → Ni* + CO*", "covered_by": "Al(CH3)*, 4 in the cell, or 4.3 a nm²", "face": "NiAl(110)", "about": "Part of a network of reactions for the thermal atomic layer deposition of NiAl on itself. The slab was cut from the crystal at rev-vdW-DF2's lattice (a = 2.881 Å), and is 6.2 Å thick, with its lowest 50% of atoms held and Al and Ni outermost. In rev-vdW-DF2 it had the lowest surface energy of 8 endings of 5 low-index faces that aren't polar, each in its smallest cell, at chemical potentials midway between those of the film's equilibria with its two neighbouring solids. In rev-vdW-DF2's tests of this slab with Cl, CO and an adatom, a finer k-mesh than the energies' moved an energy of adsorption by up to 0.02 eV (1.2%), a wider cell (where the site was the same) by 0.01 eV (1.1%), and more held layers by 0.04 eV (2.9%), where the percentages are of those energies' mean size.", "method": "Plane-wave PAW DFT in our DFT code. rev-vdW-DF2 made the structures and vibrations, from starts that learned potentials proposed, and r²SCAN+rVV10, optB88-vdW and RPBE are single points on those structures. optB88-vdW is close kin to rev-vdW-DF2, so their agreement shows little. RPBE has no dispersion, so it binds large fragments too weakly, to the slab and to each other. A star marks what is adsorbed. Energies are electronic, with no zero-point energy unless they say so. PET-MAD ran with D3 dispersion. The slab is Al32Ni32, with its lowest 32 atoms held, in a cell of 0.94 nm² by 25 Å, with a dipole correction. Its k-mesh is 2×2 shifted for structures and 3×3 for energies, which are extrapolated from a Gaussian smearing of 0.2 eV. Each energy had a search for lower electronic states. rev-vdW-DF2's also tested for a magnet, and the other methods have spin only where it found one. In a bond or a structure the slab's atoms are marked (s) and the layer's (l), and z is from the slab's highest atom under the layer alone. Atoms count as bonded within 1.22 times the sum of their covalent radii plus 0.1 Å, and hollows of different stacking aren't told apart. Wavenumbers are with the slab held still, so by the reduced mass the stretch of a bond to one of its atoms is too low, by up to about half where that atom is much the lighter. The layer is held still too, so the stretch of a heavy atom's bond to one of its light atoms can be several times too low. The layer's copies are spectators, and whatever the equation names is added to them. Every structure has that same count, which stay whole on the slab but are arranged anew, and its energy is taken against the layer alone, as its own search arranged it, which needn't be the lowest way. What is added can squeeze the spectators into the rest of a small cell, which can cost more than on a wide face at this coverage. Only a metal atom that is added, bare or in a complex, may bond to spectators, and not if one of its ligands is their like. Any other bond to one counts as another species, and so as another step. Whether such a layer would form, or last at a process's temperature, isn't tested here. Each reactant and product is at its lowest found, in a cell of its own with the whole layer.", "the_layer_alone_in_rev-vdW-DF2": {"copies_by_their_bonds": {"Al to 2 Al and 2 Ni": 4}}, "search": "The learned potential PET-MAD began 18 scans and 40 guesses with the bonds half made, tried tops in 96 further arrangements of the spectators, and refined the lowest. DFT tried 2 of its lowest paths, and a lower one may exist. Moves between sites, of the spectators too, are taken to be faster than the step.", "known_errors": ["Against 15 barriers of small molecules on Ru, Rh, Ir and NiAl, derived from measurements (three are those of functionals that match molecular beams, one of them RPBE), the mean absolute error was 0.41 eV (46% of the mean size) in rev-vdW-DF2, 0.50 (55%) in r²SCAN+rVV10, 0.35 (39%) in optB88-vdW and 0.16 (18%) in RPBE. On average rev-vdW-DF2 put the 7 from the gas 0.56 eV (77%) too low, the 5 splittings on the surface 0.29 eV (31%) too low and the 3 recombinations 0.28 eV (22%) too high. In rev-vdW-DF2, 29 differences between them of over 0.2 eV (0.87 on average) were 58% off, and 86% had the right sign. So rev-vdW-DF2 missed our pass mark (0.2 eV and 25%, with differences under 50% off and 85% right in sign). RPBE met it. Trends between faces are barely tested. No measured case had a halogen, a precursor or a large ligand, or was on Mo or a silicide.", "In all 26 whole reactions that were checked against tabulated enthalpies (of metal halides, carbonyls and RuO₄), all four methods put the way from the gaseous precursor to the film too far uphill, by a mean 1.6 to 1.9 eV a molecule (47% to 57% of the mean size). Their spread doesn't show this error, and how it's shared among the steps is unknown.", "That check is of clean faces. Among spectators only two values were checked, water's binding among O on Ru and CO's barrier to burning among O on Rh (with 0.44 of a layer, against the measured 0.5), and the mean absolute error was 0.18 eV (20% of the mean size) in rev-vdW-DF2, 0.33 (37%) in r²SCAN+rVV10, 0.18 (21%) in optB88-vdW and 0.27 (30%) in RPBE. These are too few for a pass.", "A lower arrangement may exist. A fragment that is no step's reactant has seldom had such a start.", "Of 161 random states and tops on covered faces, a search twice as long from another seed found one lower by over 0.1 eV for 29 (18%), by 1.12 eV at most, and only a higher one for 25. It found one for 1 of the 2 that had none.", "In 14 random cases with no spin in the narrower cells, VASP's r²SCAN+rVV10 gave the saddles' heights over their two ends within 0.008 eV of this program's on average (1.0% of their mean size), and 0.04 eV at worst."], "outcome": "The top is a saddle that was converged on DFT's forces, with a negative curvature along its mode. DFT relaxations from its two sides gave the structures before and after it. Those could stop at 0.05 eV/Å, so either may be a shelf and no true minimum.", "top_above_the_reactants_eV": {"covered": {"r²SCAN+rVV10": 2.01, "optB88-vdW": 1.86, "RPBE": 1.9}, "clean": {"rev-vdW-DF2": 0.68, "r²SCAN+rVV10": 0.65, "optB88-vdW": 0.73, "RPBE": 0.85}}, "top_above_the_products_eV": {"covered": {"r²SCAN+rVV10": 1.29, "optB88-vdW": 1.25, "RPBE": 1.29}, "clean": {"rev-vdW-DF2": 0.23, "r²SCAN+rVV10": 0.2, "optB88-vdW": 0.25, "RPBE": 0.3}}, "reaction_energy_eV": {"covered": {"rev-vdW-DF2": 0.62, "r²SCAN+rVV10": 0.72, "optB88-vdW": 0.61, "RPBE": 0.6, "range": "0.12 eV, 19% of their mean size (0.11 eV without RPBE)", "signs": "agree"}, "clean": {"rev-vdW-DF2": 0.45, "r²SCAN+rVV10": 0.44, "optB88-vdW": 0.48, "RPBE": 0.55}}, "rise_of_the_top_from_the_clean_face_eV": {"r²SCAN+rVV10": -0.57, "optB88-vdW": -0.52, "RPBE": -0.36, "signs": "agree"}, "rates": {"about": "By transition-state theory, at kT/h over the highest in free energy of the top and the two sides, with no tunnelling, diffusion or count of equivalent paths. Where two fragments meet, a constant is per site, and is to be multiplied by both coverages. The adsorbate's atoms vibrate harmonically on a rigid slab, with imaginary modes and those under 50 cm⁻¹ raised to that, which understates the entropy of what is loosely bound. They leave out the layer's own vibrations and the entropy of its arrangements.", "°C": [200, 300, 400], "forward": {"rev-vdW-DF2_zero_point_change_to_the_top_eV": -0.04, "rev-vdW-DF2_prefactor_over_the_top_at_300_°C_per_s": "5.9e+12", "log10_rate_constant_per_s": {"rev-vdW-DF2": [-6.8, -3.3, -0.9], "r²SCAN+rVV10": [-8.2, -4.5, -1.9], "optB88-vdW": [-6.6, -3.2, -0.8], "RPBE": [-7.0, -3.5, -1.1], "range": [1.6, 1.3, 1.1], "range_without_RPBE": [1.6, 1.3, 1.1]}}, "backward": {"rev-vdW-DF2_zero_point_change_to_the_top_eV": -0.03, "rev-vdW-DF2_prefactor_over_the_top_at_300_°C_per_s": "3.4e+12", "log10_rate_constant_per_s": {"rev-vdW-DF2": [-0.5, 1.8, 3.4], "r²SCAN+rVV10": [-0.8, 1.5, 3.2], "optB88-vdW": [-0.5, 1.8, 3.5], "RPBE": [-0.9, 1.5, 3.1], "range": [0.4, 0.3, 0.4], "range_without_RPBE": [0.3, 0.3, 0.3]}}}, "in_rev-vdW-DF2": {"apart": {"Ni(CO)*": "Ni to 2 Al and 2 Ni; Ni to a spectator's Al (×4)", "Ni*": "Ni to 2 Al and 2 Ni; Ni to a spectator's Al (×4)", "CO*": "C to 1 Ni"}, "along_the_path": {"before": {"eV_against_the_top_on_the_structures_mesh": 0.0, "parting_Ni1–O3_Å": 2.15, "bonded": "Ni to 2 Al and 2 Ni; C to 1 Ni; Ni to a spectator's Al (×2)"}, "top": {"eV_against_the_top_on_the_structures_mesh": 0.0, "parting_Ni1–O3_Å": 2.3, "bonded": "Ni to 2 Al and 2 Ni; C to 1 Ni; Ni to a spectator's Al (×2)"}, "after": {"eV_against_the_top_on_the_structures_mesh": -0.2, "parting_Ni1–O3_Å": 3.85, "bonded": "Ni to 2 Al and 2 Ni; C to 1 Ni; Ni to a spectator's Al (×2)"}}, "at_the_top": {"bonds_to_the_slab_Å": {"Ni1–Al(s)": [2.33, 2.37], "Ni1–Ni(s)": [2.64, 2.69], "C2–Ni(s)": [1.76]}, "own_bonds_Å": {"C2–O3": 1.19}, "bader_charge_e": -1.6, "bader_charges_e": {"Ni1": -1.12, "C2": 0.68, "O3": -1.16}, "work_function_eV": {"the_layer_alone": 4.22, "with_it": 4.33}, "wavenumbers_cm-1": "46i 92 132 150 179 281 355 410 1751", "to_the_nearest_spectators_Å": ["Ni1–Al(l) 2.51", "Ni1–Al(l) 2.54", "C2–Al(l) 4.49"], "structure_Å": "Ni1 0.00 0.00 1.59; C2 2.52 0.69 1.58; O3 2.01 0.41 2.62; Al(s) 0.71 1.17 -0.29; Al(s) -0.99 -1.34 -0.09; Ni(s) -1.76 1.14 -0.02; Ni(s) 1.46 -1.28 -0.27; Ni(s) 3.17 1.13 0.01; Al(l) -0.72 2.40 1.78; Al(l) -2.52 -0.10 1.90; Al(l) 5.56 -2.61 1.74"}}, "run_times": ["a search for a fragment's layers with the learned potential PET-MAD (119 atoms): 1,716 s on 16 vCPUs (AMD EPYC).", "anneals by molecular dynamics, and relaxations with a learned potential, and not DFT (84 atoms): 123 s on one shared H100.", "relaxations with a learned potential, and not DFT (84 atoms): 1 s on one shared H100.", "rev-vdW-DF2 relaxation of a slab in our DFT code, 5 runs (84 atoms): 98 to 174 s each on 16 vCPUs (AMD EPYC).", "rev-vdW-DF2 single point on a slab in our DFT code, with a search for lower electronic states, 3 runs (84 to 87 atoms): 22 to 235 s each on 16 vCPUs (AMD EPYC, Intel Xeon).", "a search for a fragment's poses with the learned potential PET-MAD (67 atoms): 442 s on 16 vCPUs (AMD EPYC).", "a search for a step's saddles with the learned potential PET-MAD, 2 runs (67 to 87 atoms): 1,257 to 2,965 s each on 16 vCPUs (AMD EPYC, Intel Xeon).", "a search for a fragment's poses among spectators with the learned potential PET-MAD (87 atoms): 499 s on 16 vCPUs (AMD EPYC).", "rev-vdW-DF2 search for a saddle and its ends in our DFT code, with the learned potential PET-MAD choosing the steps (87 atoms): 695 s on 16 vCPUs (AMD EPYC).", "r²SCAN+rVV10 single point on a slab in our DFT code, with a search for lower electronic states, 2 runs (84 to 87 atoms): 84 to 198 s each on 16 vCPUs (AMD EPYC, Intel Xeon).", "optB88-vdW single point on a slab in our DFT code, with a search for lower electronic states, 2 runs (84 to 87 atoms): 33 to 40 s each on 16 vCPUs (AMD EPYC).", "RPBE single point on a slab in our DFT code, with a search for lower electronic states, 2 runs (84 to 87 atoms): 20 to 55 s each on 16 vCPUs (AMD EPYC, Intel Xeon).", "rev-vdW-DF2 force constants of an adsorbate by finite differences in our DFT code (87 atoms): 260 s on 16 vCPUs (AMD EPYC)."]}